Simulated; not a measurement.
{"series": "on hydroxylated α-Al₂O₃(0001), with 15.3 bridging OH per nm²: ZrL₄ binds at O–H and loses L as HL", "what_changes": "the ligand L", "about": "These values are gathered from the members' own records, and the series may have further members that aren't given here. A pair of members is compared in the methods that have both. The methods disagree on it if two put it in opposite orders, each by more than any stated margin, and it's otherwise too close to tell if one is within that margin. Signs are counted likewise. A percentage is null where the mean size is within the margin. Agreement between methods doesn't show that they're right.", "quantities": [{"quantity": "the barrier from the lowest earlier minimum on the surface to the saddle, in eV", "methods_and_checks": ["Plane-wave PAW DFT on slabs in the DFT code, with no zero-point terms. A learned potential proposed the structures, r²SCAN+rVV10 converged them, and any other method is a single point on those. This sort of step missed our check against measurements. Against 4 measured apparent activation energies, of silanes with silica's OH and of water with Al–CH₃, with zero-point terms added, r²SCAN+rVV10 was off by 0.27 eV on average (31% of their mean size), and too low in 2. On the same structures the error was 0.26 eV (30%) in HSE06-D3(BJ), 0.28 eV (33%) in rev-vdW-DF2, 0.48 eV (56%) in RPBE. Of 5 differences over 0.3 eV between those cases, r²SCAN+rVV10 had the right sign in 3, and was off by 0.45 eV (55%) on average. One reference was measured in supercritical CO₂, and one is our slope through two measured rates. No barrier of a metal precursor, or on a nitride, was checked. As a rough test of energies, one molecule's ligand exchanges in r²SCAN+rVV10 released this share of a whole cycle's measured heat, which includes the film's condensation: 72% for Al₂O₃. RPBE has no dispersion term, so can put a state that dispersion binds, as it does a large adsorbed molecule, far too high. The methods' agreement is therefore also counted without it."], "members": [{"member": "Cl", "note": "Its own record lists a doubt.", "r²SCAN+rVV10": 1.16, "HSE06-D3(BJ)": 1.2, "rev-vdW-DF2": 1.07, "RPBE": 1.06, "ωB97M-V": 1.28}, {"member": "NEtMe", "note": "Its own record lists a doubt.", "r²SCAN+rVV10": 0.46, "HSE06-D3(BJ)": 0.46, "rev-vdW-DF2": 0.41, "RPBE": 0.4, "ωB97M-V": 0.5}, {"member": "NMe₂", "note": "No saddle was found, and the barrier is unknown."}], "agreement": {"margin": 0.03, "all methods but RPBE": {"on_each_member's_sign": {"agree": 2, "disagree": 0}, "on_each_pair's_order": {"agree": 1, "disagree": 0}}, "all methods": {"on_each_member's_sign": {"agree": 2, "disagree": 0}, "on_each_pair's_order": {"agree": 1, "disagree": 0}}, "HSE06-D3(BJ) against r²SCAN+rVV10": {"on_each_member's_sign": {"agree": 2, "disagree": 0}, "on_each_pair's_order": {"agree": 1, "disagree": 0}, "mean_difference": 0.02, "mean_absolute_difference_as_percent_of_the_mean_size": 2.5, "mean_absolute_difference_in_changes_between_members_as_percent_of_their_mean_size": 5.7}, "rev-vdW-DF2 against r²SCAN+rVV10": {"on_each_member's_sign": {"agree": 2, "disagree": 0}, "on_each_pair's_order": {"agree": 1, "disagree": 0}, "mean_difference": -0.07, "mean_absolute_difference_as_percent_of_the_mean_size": 8.6, "mean_absolute_difference_in_changes_between_members_as_percent_of_their_mean_size": 5.7}, "ωB97M-V against r²SCAN+rVV10": {"on_each_member's_sign": {"agree": 2, "disagree": 0}, "on_each_pair's_order": {"agree": 1, "disagree": 0}, "mean_difference": 0.08, "mean_absolute_difference_as_percent_of_the_mean_size": 9.9, "mean_absolute_difference_in_changes_between_members_as_percent_of_their_mean_size": 11.4}, "RPBE against r²SCAN+rVV10": {"on_each_member's_sign": {"agree": 2, "disagree": 0}, "on_each_pair's_order": {"agree": 1, "disagree": 0}, "mean_difference": -0.08, "mean_absolute_difference_as_percent_of_the_mean_size": 9.9, "mean_absolute_difference_in_changes_between_members_as_percent_of_their_mean_size": 5.7}}}, {"quantity": "the largest rise on the whole way from the reactants to the products, any desorption included, in eV", "methods_and_checks": ["Plane-wave PAW DFT on slabs in the DFT code, with no zero-point terms. A learned potential proposed the structures, r²SCAN+rVV10 converged them, and any other method is a single point on those. This sort of step missed our check against measurements. Against 4 measured apparent activation energies, of silanes with silica's OH and of water with Al–CH₃, with zero-point terms added, r²SCAN+rVV10 was off by 0.27 eV on average (31% of their mean size), and too low in 2. On the same structures the error was 0.26 eV (30%) in HSE06-D3(BJ), 0.28 eV (33%) in rev-vdW-DF2, 0.48 eV (56%) in RPBE. Of 5 differences over 0.3 eV between those cases, r²SCAN+rVV10 had the right sign in 3, and was off by 0.45 eV (55%) on average. One reference was measured in supercritical CO₂, and one is our slope through two measured rates. No barrier of a metal precursor, or on a nitride, was checked. As a rough test of energies, one molecule's ligand exchanges in r²SCAN+rVV10 released this share of a whole cycle's measured heat, which includes the film's condensation: 72% for Al₂O₃. RPBE has no dispersion term, so can put a state that dispersion binds, as it does a large adsorbed molecule, far too high. The methods' agreement is therefore also counted without it."], "members": [{"member": "Cl", "note": "Its own record lists a doubt.", "r²SCAN+rVV10": 1.16, "HSE06-D3(BJ)": 1.2, "rev-vdW-DF2": 1.07, "RPBE": 1.06, "ωB97M-V": 1.28}, {"member": "NEtMe", "note": "Its own record lists a doubt.", "r²SCAN+rVV10": 0.46, "HSE06-D3(BJ)": 0.46, "rev-vdW-DF2": 0.41, "RPBE": 2.03, "ωB97M-V": 0.5}, {"member": "NMe₂", "note": "No saddle was found, and the barrier is unknown."}], "agreement": {"margin": 0.03, "all methods but RPBE": {"on_each_member's_sign": {"agree": 2, "disagree": 0}, "on_each_pair's_order": {"agree": 1, "disagree": 0}}, "all methods": {"on_each_member's_sign": {"agree": 2, "disagree": 0}, "on_each_pair's_order": {"agree": 0, "disagree": 1}}, "HSE06-D3(BJ) against r²SCAN+rVV10": {"on_each_member's_sign": {"agree": 2, "disagree": 0}, "on_each_pair's_order": {"agree": 1, "disagree": 0}, "mean_difference": 0.02, "mean_absolute_difference_as_percent_of_the_mean_size": 2.5, "mean_absolute_difference_in_changes_between_members_as_percent_of_their_mean_size": 5.7}, "rev-vdW-DF2 against r²SCAN+rVV10": {"on_each_member's_sign": {"agree": 2, "disagree": 0}, "on_each_pair's_order": {"agree": 1, "disagree": 0}, "mean_difference": -0.07, "mean_absolute_difference_as_percent_of_the_mean_size": 8.6, "mean_absolute_difference_in_changes_between_members_as_percent_of_their_mean_size": 5.7}, "ωB97M-V against r²SCAN+rVV10": {"on_each_member's_sign": {"agree": 2, "disagree": 0}, "on_each_pair's_order": {"agree": 1, "disagree": 0}, "mean_difference": 0.08, "mean_absolute_difference_as_percent_of_the_mean_size": 9.9, "mean_absolute_difference_in_changes_between_members_as_percent_of_their_mean_size": 11.4}, "RPBE against r²SCAN+rVV10": {"on_each_member's_sign": {"agree": 2, "disagree": 0}, "on_each_pair's_order": {"agree": 0, "disagree": 1}, "mean_difference": 0.735, "mean_absolute_difference_as_percent_of_the_mean_size": 103.1, "mean_absolute_difference_in_changes_between_members_as_percent_of_their_mean_size": 238.6}}}, {"quantity": "the saddle's energy from the gas, in eV", "methods_and_checks": ["Plane-wave PAW DFT on slabs in the DFT code, with no zero-point terms. A learned potential proposed the structures, r²SCAN+rVV10 converged them, and any other method is a single point on those. This sort of step missed our check against measurements. Against 4 measured apparent activation energies, of silanes with silica's OH and of water with Al–CH₃, with zero-point terms added, r²SCAN+rVV10 was off by 0.27 eV on average (31% of their mean size), and too low in 2. On the same structures the error was 0.26 eV (30%) in HSE06-D3(BJ), 0.28 eV (33%) in rev-vdW-DF2, 0.48 eV (56%) in RPBE. Of 5 differences over 0.3 eV between those cases, r²SCAN+rVV10 had the right sign in 3, and was off by 0.45 eV (55%) on average. One reference was measured in supercritical CO₂, and one is our slope through two measured rates. No barrier of a metal precursor, or on a nitride, was checked. As a rough test of energies, one molecule's ligand exchanges in r²SCAN+rVV10 released this share of a whole cycle's measured heat, which includes the film's condensation: 72% for Al₂O₃. RPBE has no dispersion term, so can put a state that dispersion binds, as it does a large adsorbed molecule, far too high. The methods' agreement is therefore also counted without it."], "members": [{"member": "Cl", "note": "Its own record lists a doubt.", "r²SCAN+rVV10": -1.53, "HSE06-D3(BJ)": -1.77, "rev-vdW-DF2": -1.32, "RPBE": 0.43, "ωB97M-V": -1.59}, {"member": "NEtMe", "note": "Its own record lists a doubt.", "r²SCAN+rVV10": -0.91, "HSE06-D3(BJ)": -1.04, "rev-vdW-DF2": -0.72, "RPBE": 2.03, "ωB97M-V": -0.9}, {"member": "NMe₂", "note": "No saddle was found, and the barrier is unknown."}], "agreement": {"margin": 0.03, "all methods but RPBE": {"on_each_member's_sign": {"agree": 2, "disagree": 0}, "on_each_pair's_order": {"agree": 1, "disagree": 0}}, "all methods": {"on_each_member's_sign": {"agree": 0, "disagree": 2}, "on_each_pair's_order": {"agree": 1, "disagree": 0}}, "HSE06-D3(BJ) against r²SCAN+rVV10": {"on_each_member's_sign": {"agree": 2, "disagree": 0}, "on_each_pair's_order": {"agree": 1, "disagree": 0}, "mean_difference": -0.185, "mean_absolute_difference_as_percent_of_the_mean_size": 15.2, "mean_absolute_difference_in_changes_between_members_as_percent_of_their_mean_size": 17.7}, "rev-vdW-DF2 against r²SCAN+rVV10": {"on_each_member's_sign": {"agree": 2, "disagree": 0}, "on_each_pair's_order": {"agree": 1, "disagree": 0}, "mean_difference": 0.2, "mean_absolute_difference_as_percent_of_the_mean_size": 16.4, "mean_absolute_difference_in_changes_between_members_as_percent_of_their_mean_size": 3.2}, "ωB97M-V against r²SCAN+rVV10": {"on_each_member's_sign": {"agree": 2, "disagree": 0}, "on_each_pair's_order": {"agree": 1, "disagree": 0}, "mean_difference": -0.025, "mean_absolute_difference_as_percent_of_the_mean_size": 2.9, "mean_absolute_difference_in_changes_between_members_as_percent_of_their_mean_size": 11.3}, "RPBE against r²SCAN+rVV10": {"on_each_member's_sign": {"agree": 0, "disagree": 2}, "on_each_pair's_order": {"agree": 1, "disagree": 0}, "mean_difference": 2.45, "mean_absolute_difference_as_percent_of_the_mean_size": 200.8, "mean_absolute_difference_in_changes_between_members_as_percent_of_their_mean_size": 158.1}}}, {"quantity": "the adsorption energy, in eV", "methods_and_checks": ["Plane-wave PAW DFT on slabs in the DFT code, with no zero-point terms. A learned potential proposed the structures, r²SCAN+rVV10 converged them, and any other method is a single point on those. This sort of step missed our check against measurements. Against 4 measured apparent activation energies, of silanes with silica's OH and of water with Al–CH₃, with zero-point terms added, r²SCAN+rVV10 was off by 0.27 eV on average (31% of their mean size), and too low in 2. On the same structures the error was 0.26 eV (30%) in HSE06-D3(BJ), 0.28 eV (33%) in rev-vdW-DF2, 0.48 eV (56%) in RPBE. Of 5 differences over 0.3 eV between those cases, r²SCAN+rVV10 had the right sign in 3, and was off by 0.45 eV (55%) on average. One reference was measured in supercritical CO₂, and one is our slope through two measured rates. No barrier of a metal precursor, or on a nitride, was checked. As a rough test of energies, one molecule's ligand exchanges in r²SCAN+rVV10 released this share of a whole cycle's measured heat, which includes the film's condensation: 72% for Al₂O₃. RPBE has no dispersion term, so can put a state that dispersion binds, as it does a large adsorbed molecule, far too high. The methods' agreement is therefore also counted without it."], "members": [{"member": "Cl", "note": "Its own record lists a doubt.", "r²SCAN+rVV10": -2.69, "HSE06-D3(BJ)": -2.97, "rev-vdW-DF2": -2.4, "RPBE": -0.63, "ωB97M-V": -2.87}, {"member": "NEtMe", "note": "Its own record lists a doubt.", "r²SCAN+rVV10": -1.37, "HSE06-D3(BJ)": -1.5, "rev-vdW-DF2": -1.13, "RPBE": 1.62, "ωB97M-V": -1.4}, {"member": "NMe₂", "note": "Its own record lists a doubt.", "r²SCAN+rVV10": -1.37, "HSE06-D3(BJ)": -1.45, "rev-vdW-DF2": -1.12, "RPBE": 1.25, "ωB97M-V": -1.4}], "agreement": {"margin": 0.03, "all methods but RPBE": {"on_each_member's_sign": {"agree": 3, "disagree": 0}, "on_each_pair's_order": {"agree": 2, "disagree": 0, "too_close_to_tell": 1}}, "all methods": {"on_each_member's_sign": {"agree": 1, "disagree": 2}, "on_each_pair's_order": {"agree": 2, "disagree": 1}}, "HSE06-D3(BJ) against r²SCAN+rVV10": {"on_each_member's_sign": {"agree": 3, "disagree": 0}, "on_each_pair's_order": {"agree": 2, "disagree": 0, "too_close_to_tell": 1}, "mean_difference": -0.163, "mean_absolute_difference_as_percent_of_the_mean_size": 9.0, "mean_absolute_difference_in_changes_between_members_as_percent_of_their_mean_size": 15.2}, "rev-vdW-DF2 against r²SCAN+rVV10": {"on_each_member's_sign": {"agree": 3, "disagree": 0}, "on_each_pair's_order": {"agree": 2, "disagree": 0, "too_close_to_tell": 1}, "mean_difference": 0.26, "mean_absolute_difference_as_percent_of_the_mean_size": 14.4, "mean_absolute_difference_in_changes_between_members_as_percent_of_their_mean_size": 3.8}, "ωB97M-V against r²SCAN+rVV10": {"on_each_member's_sign": {"agree": 3, "disagree": 0}, "on_each_pair's_order": {"agree": 2, "disagree": 0, "too_close_to_tell": 1}, "mean_difference": -0.08, "mean_absolute_difference_as_percent_of_the_mean_size": 4.4, "mean_absolute_difference_in_changes_between_members_as_percent_of_their_mean_size": 11.4}, "RPBE against r²SCAN+rVV10": {"on_each_member's_sign": {"agree": 1, "disagree": 2}, "on_each_pair's_order": {"agree": 2, "disagree": 0, "too_close_to_tell": 1}, "mean_difference": 2.56, "mean_absolute_difference_as_percent_of_the_mean_size": 141.3, "mean_absolute_difference_in_changes_between_members_as_percent_of_their_mean_size": 70.5}}}, {"quantity": "the reaction energy, in eV", "methods_and_checks": ["Plane-wave PAW DFT on slabs in the DFT code, with no zero-point terms. A learned potential proposed the structures, r²SCAN+rVV10 converged them, and any other method is a single point on those. This sort of step missed our check against measurements. Against 4 measured apparent activation energies, of silanes with silica's OH and of water with Al–CH₃, with zero-point terms added, r²SCAN+rVV10 was off by 0.27 eV on average (31% of their mean size), and too low in 2. On the same structures the error was 0.26 eV (30%) in HSE06-D3(BJ), 0.28 eV (33%) in rev-vdW-DF2, 0.48 eV (56%) in RPBE. Of 5 differences over 0.3 eV between those cases, r²SCAN+rVV10 had the right sign in 3, and was off by 0.45 eV (55%) on average. One reference was measured in supercritical CO₂, and one is our slope through two measured rates. No barrier of a metal precursor, or on a nitride, was checked. As a rough test of energies, one molecule's ligand exchanges in r²SCAN+rVV10 released this share of a whole cycle's measured heat, which includes the film's condensation: 72% for Al₂O₃. RPBE has no dispersion term, so can put a state that dispersion binds, as it does a large adsorbed molecule, far too high. The methods' agreement is therefore also counted without it."], "members": [{"member": "Cl", "note": "Its own record lists a doubt.", "r²SCAN+rVV10": -1.8, "HSE06-D3(BJ)": -2.11, "rev-vdW-DF2": -1.64, "RPBE": -0.56, "ωB97M-V": -2.01}, {"member": "NEtMe", "note": "Its own record lists a doubt.", "r²SCAN+rVV10": -2.2, "HSE06-D3(BJ)": -2.43, "rev-vdW-DF2": -1.95, "RPBE": -0.1, "ωB97M-V": -2.4}, {"member": "NMe₂", "note": "Its own record lists a doubt.", "r²SCAN+rVV10": -2.11, "HSE06-D3(BJ)": -2.3, "rev-vdW-DF2": -1.88, "RPBE": -0.19, "ωB97M-V": -2.27}], "agreement": {"margin": 0.03, "all methods but RPBE": {"on_each_member's_sign": {"agree": 3, "disagree": 0}, "on_each_pair's_order": {"agree": 3, "disagree": 0}}, "all methods": {"on_each_member's_sign": {"agree": 3, "disagree": 0}, "on_each_pair's_order": {"agree": 0, "disagree": 3}}, "HSE06-D3(BJ) against r²SCAN+rVV10": {"on_each_member's_sign": {"agree": 3, "disagree": 0}, "on_each_pair's_order": {"agree": 3, "disagree": 0}, "mean_difference": -0.243, "mean_absolute_difference_as_percent_of_the_mean_size": 11.9, "mean_absolute_difference_in_changes_between_members_as_percent_of_their_mean_size": 30.0}, "rev-vdW-DF2 against r²SCAN+rVV10": {"on_each_member's_sign": {"agree": 3, "disagree": 0}, "on_each_pair's_order": {"agree": 3, "disagree": 0}, "mean_difference": 0.213, "mean_absolute_difference_as_percent_of_the_mean_size": 10.5, "mean_absolute_difference_in_changes_between_members_as_percent_of_their_mean_size": 22.5}, "ωB97M-V against r²SCAN+rVV10": {"on_each_member's_sign": {"agree": 3, "disagree": 0}, "on_each_pair's_order": {"agree": 3, "disagree": 0}, "mean_difference": -0.19, "mean_absolute_difference_as_percent_of_the_mean_size": 9.3, "mean_absolute_difference_in_changes_between_members_as_percent_of_their_mean_size": 12.5}, "RPBE against r²SCAN+rVV10": {"on_each_member's_sign": {"agree": 3, "disagree": 0}, "on_each_pair's_order": {"agree": 0, "disagree": 3}, "mean_difference": 1.75, "mean_absolute_difference_as_percent_of_the_mean_size": 86.1, "mean_absolute_difference_in_changes_between_members_as_percent_of_their_mean_size": 215.0}}}]}